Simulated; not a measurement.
{"formula": "Ir2MnAl", "space_group": "P4/mmm", "property": "relaxed structure and formation energy", "method": {"name": "r²SCAN", "program": "our DFT code", "known_error": "On magnetic metals in our tests, it missed measured formation enthalpies by 0.08 eV per atom and volumes by 2% on average. Its competing phases and elements may have used any of our builds. Put on one zero, their energies agreed within 0.13 meV per atom in nine of ten, but about one magnetic run in fifty ended in another state."}, "notes": ["A learned potential took the relaxation's first steps, and DFT finished it. No distortion of lower symmetry was looked for, except any that an order of spins or orbitals brings, so the crystal may be unstable against one.", "The values with spin–orbit coupling rest on a further run, with no atom moved and the spins started along c. All the others leave it out. In our tests on six compounds, our DFT code and VASP differed by 0.01 eV per atom on average in the coupling's effect on the formation energy.", "The hull is built from a list of measured and predicted phases of these elements, in the same method. Most of those were relaxed by a learned potential and then loosely by DFT, which in a few left the potential's cell as it was.", "In our tests the cohesive energies of 22 transition metals missed by 0.4 eV per atom on average, and a compound carries its elements' errors in proportion.", "The states at the Fermi level are averaged over about 0.1 eV.", "The formation energy is relative to fcc Ir, antiferromagnetic δ-Mn (lower in r²SCAN than its usual form) and fcc Al.", "A non-collinear magnetic order, of which none was calculated, may be lower.", "r²SCAN can give a metal moments that are too large, or that the real one lacks, and can choose the wrong order."], "caution": "Some of these results are doubtful; see the notes after them.", "structure": {"cell": {"a": 2.996, "c": 6.12}, "sites": [["Ir", "2g", 0, 0, 0.2591], ["Mn", "1c", 0.5, 0.5, 0], ["Al", "1d", 0.5, 0.5, 0.5]], "relaxed_in": "r²SCAN", "before_relaxation": {"source": "a calculated one from the Open Quantum Materials Database", "space_group": "P4/mmm", "cell": {"a": 3.032, "c": 6.051}, "sites": [["Ir", "2g", 0, 0, 0.2545], ["Mn", "1c", 0.5, 0.5, 0], ["Al", "1d", 0.5, 0.5, 0.5]]}}, "values": {"formation_energy_eV_per_atom": -0.741, "energy_above_hull_meV_per_atom": 26, "cohesive_energy_eV_per_atom": 6.01, "band_gap_eV": 0.0, "states_at_fermi_level_per_eV_per_atom": 0.41, "unenhanced_sommerfeld_coefficient_mJ_per_K2_per_mol_of_atoms": 0.98, "density_g_per_cm3": 14.1, "volume_Å3_per_atom": 13.73, "magnetic_order": "antiferromagnetic", "kind_of_order_is_decided_in_this_method": true, "net_moment_μB_per_formula_unit": 0.0, "formation_energy_with_spin_orbit_eV_per_atom": -0.719, "band_gap_with_spin_orbit_eV": 0.0, "states_at_fermi_level_with_spin_orbit_per_eV_per_atom": 0.42, "dimensions_of_bonding": 3, "is_polar": false, "nearest_neighbours_Å": {"Ir–Al": 2.58, "Ir–Mn": 2.65}, "neighbours": {"Ir": "4 Al at 2.58 Å, 4 Mn at 2.65 Å and 5 Ir (1 at 2.95 and 4 at 3.00 Å)", "Mn": "8 Ir at 2.65 Å, 4 Mn at 3.00 Å and 2 Al at 3.06 Å", "Al": "8 Ir at 2.58 Å, 4 Al at 3.00 Å and 2 Mn at 3.06 Å"}, "lowest_mixture_of_other_formulas": [{"formula": "MnIr3Al2", "space_group": "P-3m1", "share_of_atoms": 0.75, "formation_energy_eV_per_atom": -0.866, "structure_is_by_analogy": true}, {"formula": "MnIr", "space_group": "P4/mmm", "share_of_atoms": 0.25, "formation_energy_eV_per_atom": -0.471, "structure_is_by_analogy": true}], "energy_above_that_mixture_meV_per_atom": 26}, "notes_on_the_results": {"notes": ["Another structure of this formula, one from the Materials Project in space group Fm-3m, lies 8 meV per atom below the crystal. That structure has a formation energy of −0.750 eV per atom and 13.7 Å³ per atom, and is listed with 4 atoms in its primitive cell. On its own mesh of k-points, that structure's gap is zero in r²SCAN.", "In its magnetic order, a distortion shifts atoms by up to 0.02 Å, which is averaged out in the structure that is given."]}, "run_times": {"relaxation_and_ground_state": ["The learned potential PET-OMat, first guess at the structure, which DFT may not use (4 atoms): 9 s on 4 vCPUs (AMD EPYC).", "Our DFT code, r²SCAN single point, 11 runs (spin-polarised): from 7 s (4 atoms, 192 k-points) to 12 s (8 atoms, 400 k-points, light settings) on 4 vCPUs, summing to 98 s.", "Our DFT code, r²SCAN single point, 5 runs (spin-polarised): from 12 s (16 atoms, 250 k-points, light settings) to 37 s (16 atoms, 1,024 k-points) on 16 vCPUs, summing to 1.7 min.", "Our DFT code, r²SCAN relaxation (4 atoms, 648 k-points, spin-polarised, 5 steps): 13 s on 4 vCPUs (AMD EPYC).", "Our DFT code, r²SCAN relaxation, 5 runs (spin-polarised): from 7 s (8 atoms, 324 k-points, 6 steps) to 51 s (16 atoms, 1,024 k-points, 4 steps) on 16 vCPUs, summing to 1.8 min.", "Our DFT code, r²SCAN single point with band energies (16 atoms, 1,024 k-points, bands at 168 k-points, spin-polarised): 1.9 min on 16 vCPUs (Intel Xeon).", "Our DFT code, r²SCAN single point with density of states (16 atoms, 105 k-points, 840-point k-mesh for the density of states, spin-polarised): 23 s on 16 vCPUs (AMD EPYC).", "Our DFT code, r²SCAN+SOC single point with density of states (16 atoms, 105 k-points, 840-point k-mesh for the density of states): 99 s on 16 vCPUs (Intel Xeon).", "Together these used 2.1 vCPU-hours."]}}